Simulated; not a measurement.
{"title": "Sb in place of N, by its depth in H-covered AlN(0001)-2×2 with N adatoms", "sort": "surface segregation", "process": "epitaxy on AlN from the vapour, or its doping, pretreatment or contamination", "equation": "Sb (deep) + N (shallow) → Sb (shallow) + N (deep)", "surface": "H-covered AlN(0001)-2×2 with N adatoms: the face that ends in Al, with one adatom over a hollow and one rest atom in each 2×2 unit. Each dangling bond bears H.", "series": [{"series": "surface segregation, as the crystal changes (dopant: Sb; its sublattice: anion sites; face: (0001)-2×2 with N adatoms; cover: H)", "what_changes": "the crystal", "here": "AlN"}, {"series": "surface segregation, as the dopant changes (its sublattice: anion sites; crystal: AlN; face: (0001)-2×2 with N adatoms; cover: H)", "what_changes": "the dopant", "here": "Sb"}, {"series": "surface segregation, as the face changes (dopant: Sb; its sublattice: anion sites; crystal: AlN; cover: H)", "what_changes": "the face", "here": "(0001)-2×2 with N adatoms"}], "method": {"slab": "The slab has 10 atomic layers, and was built at the bulk's r²SCAN+rVV10 lattice constants. Its lowest two layers are held, as is the underside's ending of H on three dangling bonds in four and BF₃ on the fourth. The top's reconstruction and cover were chosen, and weren't tested against others. The dopant was relaxed from the lattice's sites. No other form, such as an interstitial, was searched for. For this record DFT relaxed all but the 45 held atoms of the slab's 150 (Al₆₀B₃SbN₆₂H₁₅F₉), in a periodic cell of 10.75 by 10.75 Å at 120° (1.00 nm²) that is 27.5 Å high. Any DFT that went into making the slab beforehand, as for its lattice constants, was done in our DFT code, another plane-wave PAW code.", "dft": "Plane-wave PAW DFT in VASP 6.6.1, with a cutoff of 500 eV, a 2×2 mesh of k-points shifted from Γ by 0.5 and 0.5 of a step, Gaussian smearing of 0.02 eV and a dipole correction. The PAW datasets are VASP's Al, B_GW, F_GW_new, H_GW, N_GW_new and Sb_GW, whose projectors are applied in real space on slabs. Structures were converged on r²SCAN+rVV10's own forces, to 0.03 eV/Å unless a doubt says otherwise, by our optimiser, in which a learned potential only chooses the next point. Each energy is then a single point from a fresh start, with its total moment held at a whole number. Where a closed shell on a slab had orbitals that polarise easily, or a narrow gap, a start with opposed moments was tried too, and a triplet if that won, if the gap was narrow or, in r²SCAN+rVV10, if one atom had filled and empty levels close together. A molecule with a small gap was tried at other total moments. Other methods began from r²SCAN+rVV10's moments, and on a slab kept an open shell's total. The lowest state is given, and that search can miss a lower one. The values in HSE06-D3(BJ), rev-vdW-DF2 and RPBE are such single points on r²SCAN+rVV10's structures, and not those methods' own minima or saddles. RPBE has no dispersion term, so can put a state that dispersion binds, as it does a large adsorbed molecule, far too high. Short launches in RPBE start each run, seed its spins, and print the charges of r²SCAN+rVV10's orbitals, which they then hold still. Their energies and forces, of which VASP can warn, aren't used.", "search": "Each slab was relaxed by DFT from the built lattice, with no search for rebuilt forms, so a lower form may exist."}, "known_errors": ["This sort of step missed our check against measurements. Against 6 measured segregation enthalpies on Si(001) and Ge(001), r²SCAN+rVV10 was off by 0.29 eV on average (53% of their mean size), and too low in 4. On the same structures the error was 0.30 eV (53%) in HSE06-D3(BJ), 0.26 eV (47%) in rev-vdW-DF2, 0.28 eV (51%) in RPBE. Of 9 differences over 0.3 eV between those cases, r²SCAN+rVV10 had the right sign in 8, and was off by 0.39 eV (72%) on average. The references are all one laboratory's, from growth that may not have reached equilibrium, and no compound was checked. These checks, and any counts of repeated searches, are from calculations in our DFT code, another code. On our DFT code's structures for 81 cases, VASP's barriers and energies differed from that code's by a mean 0.016 eV in r²SCAN+rVV10 (1.4% of their mean size), by 0.009 eV or less in HSE06-D3(BJ) and RPBE (under 1%), and by 0.031 eV in rev-vdW-DF2 (3%). In the 38 quickest of 64 cases that were repeated whole, r²SCAN+rVV10's values differed by a median 0.013 eV (1%). But three of those searches ended with another path or site, and had values up to fourfold, or 1.5 eV, apart.", "In our DFT code, a finer k-mesh moved barriers and reaction energies by under 0.01 eV on average (under 1%), and by 0.17 eV at most.", "Segregation energies can depend more on the k-mesh than that average, where the dopant gives a carrier. A dopant can also give its carrier to the surface's own states, and its energy then needn't have levelled off by the deep reference's layer. Those tests were in our DFT code.", "Energies are electronic ones, extrapolated to no smearing, with no zero-point, thermal or entropy terms and no spin–orbit coupling. They hold for this slab and coverage, and the slab's size wasn't varied for this case."], "doubts": ["Some of these results are doubtful; see the notes after them."], "values": [{"quantity": "segregation energy to an adatom's place", "definition": "The neutral slab's energy with the Sb atom there, less that with it in the sixth atomic layer, so it's negative where the shallower site is favoured. There is one Sb atom to 100 Å² of the face, so neither state is the dilute bulk's. Where a layer has several such sites, the lowest counts. In a covered site the Sb atom starts bonded to that site's H.", "eV": {"r²SCAN+rVV10": -7.86, "HSE06-D3(BJ)": -7.23, "rev-vdW-DF2": -7.45, "RPBE": -7.58}, "agreement": "The slab's 3 methods with dispersion agree on the sign, and span 0.63 eV, or 8% of r²SCAN+rVV10's value. RPBE, without dispersion, has the same sign as r²SCAN+rVV10."}, {"quantity": "segregation energy to the second atomic layer", "definition": "As for the value before, at this site.", "eV": {"r²SCAN+rVV10": -7.91, "HSE06-D3(BJ)": -7.38, "rev-vdW-DF2": -7.36, "RPBE": -7.67}, "agreement": "The slab's 3 methods with dispersion agree on the sign, and span 0.55 eV, or 7% of r²SCAN+rVV10's value. RPBE, without dispersion, has the same sign as r²SCAN+rVV10."}, {"quantity": "segregation energy to the fourth atomic layer", "definition": "As for the value before, at this site.", "eV": {"r²SCAN+rVV10": -0.74, "HSE06-D3(BJ)": -0.73, "rev-vdW-DF2": -0.7, "RPBE": -0.69}, "agreement": "The slab's 3 methods with dispersion agree on the sign, and span 0.04 eV, or 5% of r²SCAN+rVV10's value. RPBE, without dispersion, has the same sign as r²SCAN+rVV10."}], "notes": ["HSE06-D3(BJ)'s exact exchange is on VASP's coarser grid (PRECFOCK = Fast). "], "states": {"about": "All of these are r²SCAN+rVV10's, unless a key names another method. An atom's number is its place in the cell, and a bonded neighbour is any atom within about 1.3 times the sum of the covalent radii, which at a saddle can be a mere contact. A slab's gap and edges are those of the whole thin slab at its k-points, surface states and underside included, so they aren't the material's own. Those points omit Γ, so they can overstate even the slab's gap, and serve only to compare states. The dipole is the whole cell's, and is positive where its positive end is on top. Bader's charges are from VASP's smooth valence density, in basins that critic2 found, and in tests lay up to 0.23 e from those of our DFT code (about 6% of Si's, and 10% of H's). ", "each": [{"state": "Sb in an adatom's place", "formula": "Al₆₀B₃SbN₆₂H₁₅F₉", "forms_relaxed_by_dft": 1, "bonded_neighbours_Å": {"Sb143": "H149 1.69, Al6 2.72, Al10 2.72, Al7 2.72"}, "bader_charges_e": {"Sb143": -0.99}, "gap_eV": {"r²SCAN+rVV10": 3.21, "HSE06-D3(BJ)": 3.7}, "band_edges_from_the_vacuum_eV": {"r²SCAN+rVV10": {"highest_filled": -5.53, "lowest_empty": -2.32}, "HSE06-D3(BJ)": {"highest_filled": -5.8, "lowest_empty": -2.1}}, "dipole_e_Å": 0.7, "positions_Å": "Al6 3.57 3.12 18.64; Al7 0.92 4.66 18.64; Al10 3.57 6.19 18.64; Sb143 2.69 4.65 20.70; H149 2.71 4.64 22.39"}, {"state": "Sb in the second atomic layer", "formula": "Al₆₀B₃SbN₆₂H₁₅F₉", "forms_relaxed_by_dft": 2, "bonded_neighbours_Å": {"Sb16": "Al1 2.59, Al6 2.59, Al4 2.60"}, "bader_charges_e": {"Sb16": -1.8}, "gap_eV": {"r²SCAN+rVV10": 2.56, "HSE06-D3(BJ)": 2.98}, "band_edges_from_the_vacuum_eV": {"r²SCAN+rVV10": {"highest_filled": -5.6, "lowest_empty": -3.05}, "HSE06-D3(BJ)": {"highest_filled": -5.8, "lowest_empty": -2.82}}, "dipole_e_Å": 0.5, "positions_Å": "Al1 3.36 -0.39 18.96; Al4 6.72 1.55 18.96; Al6 3.36 3.49 18.95; Sb16 4.48 1.55 20.26"}, {"state": "Sb in the fourth atomic layer", "formula": "Al₆₀B₃SbN₆₂H₁₅F₉", "forms_relaxed_by_dft": 2, "bonded_neighbours_Å": {"Sb42": "Al32 2.37, Al29 2.37, Al28 2.38, Al54 2.40, Al6 3.09"}, "bader_charges_e": {"Sb42": -2.07}, "gap_eV": {"r²SCAN+rVV10": 2.71, "HSE06-D3(BJ)": 3.25}, "band_edges_from_the_vacuum_eV": {"r²SCAN+rVV10": {"highest_filled": -4.75, "lowest_empty": -2.04}, "HSE06-D3(BJ)": {"highest_filled": -5.09, "lowest_empty": -1.84}}, "dipole_e_Å": 1.03, "positions_Å": "Al6 3.48 3.29 18.65; Al28 4.71 1.15 16.52; Al29 1.36 3.08 16.30; Al32 4.71 5.02 16.29; Sb42 3.62 3.05 15.58; Al54 3.59 3.09 13.18"}, {"state": "Sb in the sixth atomic layer", "formula": "Al₆₀B₃SbN₆₂H₁₅F₉", "forms_relaxed_by_dft": 2, "bonded_neighbours_Å": {"Sb65": "Al77 2.35, Al51 2.36, Al54 2.36, Al55 2.36, Al29 2.95"}, "bader_charges_e": {"Sb65": -2.1}, "gap_eV": {"r²SCAN+rVV10": 3.01, "HSE06-D3(BJ)": 3.56}, "band_edges_from_the_vacuum_eV": {"r²SCAN+rVV10": {"highest_filled": -5.0, "lowest_empty": -1.98}, "HSE06-D3(BJ)": {"highest_filled": -5.35, "lowest_empty": -1.79}}, "dipole_e_Å": 1.05, "positions_Å": "Al29 1.79 3.10 16.05; Al51 0.69 1.19 13.78; Al54 4.05 3.08 13.86; Al55 0.65 5.05 13.86; Sb65 1.82 3.14 13.10; Al77 1.79 3.11 10.75"}]}, "notes_on_the_results": {"doubts": ["As DFT relaxed the state “Sb in an adatom's place”, N17–Sb143, N20–Sb143 and N22–Sb143 parted.", "As DFT relaxed the state “Sb in the second atomic layer”, Sb16–Al28 parted.", "The slab is bonded otherwise in the state “Sb in an adatom's place” than in “Sb in the sixth atomic layer” (Al29–N65 parted), so the energy between them includes that rebuilding.", "The slab is bonded otherwise in the state “Sb in the second atomic layer” than in “Sb in the sixth atomic layer” (Sb16–Al28 and Al29–N65 parted), so the energy between them includes that rebuilding.", "The slab is bonded otherwise in the state “Sb in the fourth atomic layer” than in “Sb in the sixth atomic layer” (Al29–N65 parted), so the energy between them includes that rebuilding."]}, "run_times": ["r²SCAN+rVV10 relaxation in VASP, with the learned potential PET-MAD choosing the steps, 7 runs (150 atoms): 1,042 to 2,853 s each on 32 vCPUs (AMD EPYC).", "r²SCAN+rVV10 single point in VASP, after a rough start in RPBE, 7 runs (150 atoms): 450 to 1,451 s each on 32 vCPUs (AMD EPYC, Intel Xeon).", "rev-vdW-DF2 single point in VASP, after a rough start in RPBE, 4 runs (150 atoms): 245 to 701 s each on 32 vCPUs (AMD EPYC, Intel Xeon).", "RPBE single point in VASP, after a rough start in RPBE, 4 runs (150 atoms): 242 to 676 s each on 32 vCPUs (AMD EPYC, Intel Xeon).", "HSE06-D3(BJ) single point in VASP, after a rough start in RPBE, 4 runs (150 atoms): 3,056 to 12,574 s each on 32 vCPUs (AMD EPYC, Intel Xeon)."]}